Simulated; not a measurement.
{"formula": "LaCoN3", "space_group": "P-1", "property": "band gap", "method": {"name": "HSE06, without phonons or spin–orbit coupling", "program": "dft", "known_error": "We have no test on such magnets, and in our tests on 44 magnetic insulators of 3d metals HSE06 missed the measured gap by 0.7 eV on average."}, "notes": ["Whether the gap is direct is judged in the zone of the magnetic cell, which is twice as large as the crystal's primitive cell and folds its bands.", "If this gap lies between the filled and the empty d levels of Co, HSE06 may overstate it, since in pyrite it sets such levels over 1 eV farther apart than GW does (Zhang and Jiang, 2021, Front. Chem. 9, 747972).", "HSE06 can open a false gap in a magnetic chalcogenide, pnictide or intermetallic compound of V, Cr, Fe, Co or Ni that is really a metal, or make a real gap far too wide: in one of our tests three times the measured one.", "The remaining notes are on the crystal's structure and ground state.", "r²SCAN can choose the wrong magnetic order, or give one to a crystal that really has none.", "r²SCAN puts the magnetic metals Cr, Fe and Co too low in energy beside many of their compounds, so this crystal's energy above the hull may be too high."], "caution": "Some of these results are doubtful; see the notes after them.", "values": {"band_gap_eV": 1.65, "gap_type": "indirect", "least_direct_gap_eV": 1.89, "sizes_of_the_largest_moments_within_atomic_spheres_μB": {"Co": 1.32, "N": 0.17}}, "structure": {"cell": {"a": 4.215, "b": 5.41, "c": 7.011, "alpha": 85.77, "beta": 89.04, "gamma": 75.26}, "sites": [["La", "2i", 0.2048, 0.0866, 0.208], ["Co", "2i", 0.3887, 0.4502, 0.8678], ["N", "2i", 0.1789, 0.2005, 0.5727], ["N", "2i", 0.2523, 0.3267, 0.6866], ["N", "2i", 0.3356, 0.7741, 0.9533]], "relaxed_in": "r²SCAN", "starting_structure": "a calculated one from the Alexandria database"}, "ground_state": {"method": "r²SCAN", "program": "dft", "energy_above_hull_meV_per_atom": 36, "band_gap_eV": 0.56, "magnetic_order": "antiferromagnetic"}, "notes_on_the_results": {"notes": ["The moments change markedly in HSE06: one on Co is 1.33 μB, against 0.25 μB in r²SCAN."]}, "run_times": {"this_property": ["HSE06 single point with band energies (20 atoms, 30 k-points, bands at 12 k-points, spin-polarised): 1.9 min on 16 vCPUs (AMD EPYC)."]}}